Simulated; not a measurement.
{"material": "amorphous Si₆₂Al₁₈P₁₃Mg₇ oxide", "nominal_atomic_percent": {"Al": 6.2, "Mg": 2.41, "O": 65.58, "P": 4.48, "Si": 21.34}, "how_its_cells_were_made": "The learned potential PET-MAD-S 1.6 cooled 6 melts of about 99 atoms (starting temperature 4000 to 4400 K) at 87 to 97 K/ps, with its pressure corrected to DFT's, to 45% of their starting temperature, and then to 300 K in a few ps. VASP, in r²SCAN+rVV10 without spin, then relaxed each glass's atoms and volume at 0 K. Springs kept the hot anions from pairing. So fast a quench leaves more disorder than a real glass has, and the composition may really crystallise or unmix.", "cell": "Number 6 of 6. One cell's values scatter about the glass's.", "atoms_in_the_cell": {"Al": 7, "Mg": 2, "O": 67, "P": 5, "Si": 21}, "structure": {"method": "A learned potential's quench, last relaxed in r²SCAN+rVV10 by our DFT code.", "cubic_cell_side_angstrom": 11.149, "positions_angstrom": {"Al": [[6.35, 7.36, 7.08], [6.7, 2.11, 1.39], [2.58, 1.08, 3.42], [8.79, 1.08, 6.0], [5.87, 7.24, 10.06], [3.5, 0.64, 9.68], [9.46, 3.95, 0.03]], "Mg": [[4.18, 9.27, 9.33], [10.08, 2.16, 3.68]], "O": [[10.26, 6.41, 4.63], [9.1, 8.9, 9.08], [4.08, 7.27, 10.42], [8.14, 4.92, 0.71], [10.86, 4.95, 10.71], [8.31, 1.55, 0.93], [3.74, 3.66, 1.68], [2.56, 1.77, 8.67], [5.55, 7.96, 8.51], [10.39, 3.17, 1.37], [1.28, 2.2, 6.41], [9.65, 4.79, 6.44], [4.19, 10.52, 10.93], [2.89, 4.06, 7.21], [0.84, 5.04, 5.81], [9.92, 7.99, 6.72], [8.2, 2.19, 4.78], [5.73, 5.45, 1.44], [4.88, 9.59, 2.14], [6.78, 1.8, 8.98], [10.44, 3.99, 4.15], [5.31, 6.54, 5.96], [6.76, 0.23, 6.84], [6.36, 5.57, 10.21], [3.02, 0.41, 1.89], [7.19, 8.75, 6.48], [4.36, 0.79, 4.18], [7.42, 4.67, 5.05], [10.41, 1.01, 5.27], [5.69, 0.78, 1.53], [8.25, 10.69, 5.05], [6.27, 3.34, 0.18], [0.92, 5.04, 8.5], [8.93, 10.17, 0.19], [2.4, 6.68, 6.99], [1.52, 2.7, 0.4], [1.68, 0.23, 4.65], [0.82, 1.85, 2.7], [9.48, 11.14, 2.66], [3.14, 6.18, 1.43], [4.34, 5.43, 3.69], [3.11, 4.62, 10.51], [7.1, 8.25, 10.8], [3.91, 1.99, 10.77], [9.86, 8.9, 4.14], [6.92, 3.17, 2.78], [5.75, 9.93, 4.67], [5.75, 7.58, 3.52], [7.58, 3.64, 7.49], [5.56, 2.9, 5.01], [1.5, 6.64, 10.36], [0.95, 8.17, 5.29], [0.57, 8.75, 8.45], [10.87, 0.88, 0.62], [2.73, 9.19, 6.93], [10.4, 6.73, 9.11], [0.68, 10.9, 7.08], [4.79, 0.01, 8.55], [7.15, 10.46, 9.37], [8.98, 3.17, 9.74], [7.64, 6.24, 7.32], [7.52, 9.39, 2.88], [3.39, 7.71, 4.71], [3.94, 1.85, 6.43], [2.43, 10.35, 9.2], [3.06, 2.75, 4.23], [9.04, 1.5, 7.65]], "P": [[10.56, 4.99, 5.22], [0.35, 5.83, 9.69], [0.39, 2.15, 1.27], [4.25, 2.08, 4.92], [6.65, 4.8, 0.34]], "Si": [[8.8, 9.99, 3.62], [7.03, 3.24, 4.35], [9.31, 0.33, 1.03], [1.81, 5.21, 7.11], [10.53, 7.92, 5.22], [4.23, 5.15, 2.12], [8.16, 2.54, 8.53], [3.01, 6.19, 10.96], [5.93, 9.16, 3.24], [10.25, 8.16, 8.29], [6.84, 10.11, 5.81], [3.15, 3.2, 0.22], [2.64, 2.44, 7.26], [2.41, 7.95, 5.95], [7.97, 4.89, 6.58], [8.03, 9.41, 10.19], [6.33, 0.35, 8.46], [4.73, 6.79, 4.51], [1.6, 9.89, 7.93], [4.42, 10.97, 1.32], [0.77, 0.77, 5.82]]}}, "density": {"method": "The volume that VASP's r²SCAN+rVV10 gave after the learned potential's quench.", "known_error": "It was 4% from the measured density (root mean square) in 45 oxide glasses and dense films.", "g_per_cm3": 2.46}, "thermal_conductivity": {"method": "Calculated by the harmonic theory of Allen and Feldman, in r²SCAN+rVV10 without spin, by our plane-wave PAW DFT code. That relaxed the cell's atoms again at its volume, to 0.003 eV/Å, and found its force constants by perturbation theory, at 500 eV and Γ. They were interpolated to 4×4×4 wavevectors, with the long-ranged forces of the Born charges. A mode's diffusivity sums its couplings to the others by the heat flux, and we gave that sum's delta function a Gaussian's standard deviation of 1.5 meV, which is four spacings of the lower half of the modes. The modes have Bose–Einstein statistics, and the structure is frozen at every temperature. Anharmonicity, the long free paths of sound waves, any electrons' heat and a film's interfaces are left out.", "known_error": "It usually reads low, and it failed its check on films. For about 55 bulk oxide glasses at room temperature, it gave a median 0.8 of the measured value, and 0.65 to 1.1 for eight in ten. About a quarter of those were measured as diffusivities, which we multiplied by our own heat capacities. For 19 oxide and nitride films the median was 0.8 too, but that range was 0.5 to 1.6, and it predicted the changes between one laboratory's films no better than assuming none. In–Zn and In–Ga–Zn oxides read 0.45 to 0.75, and no oxide of Hf or Zr could be checked. Other temperatures are nearly unchecked, and the cold values can be much lower still, as Si₃N₄'s was at 100 K.", "at_300_k_w_per_m_k": 0.965, "along_x_y_and_z_at_300_k_w_per_m_k": [1.03, 0.977, 0.885], "by_temperature_w_per_m_k": {"100 K": 0.465, "150 K": 0.658, "200 K": 0.793, "250 K": 0.891, "300 K": 0.965, "400 K": 1.07, "500 K": 1.13, "600 K": 1.17}}, "dielectric_response": {"method": "Perturbation theory in r²SCAN+rVV10 by our DFT code, on a shifted 2×2×2 mesh, with the ions' part from the harmonic modes at Γ. One soft mode can dominate that part in a cell.", "known_error": "These weren't themselves checked against measurements. In 356 oxide cells both constants were a median 2% above those of a method in VASP, whose static constant erred by about 25% against measured oxides. That one was 1.6 to 1.8 times too high for five of nine films with much La or Zr, and only 0.4 to 0.6 of the four highest measured constants, those of Nb₂O₅, SrTa₂O₆, LaLuO₃ and a bismuth borate.", "electronic_dielectric_constant": 2.29, "static_dielectric_constant": 4.75, "mean_born_charges_e": {"Al": 2.74, "Mg": 2.13, "O": -1.62, "P": 3.46, "Si": 3.21}}, "run_times": ["r²SCAN+rVV10 relaxation, perturbation theory with a field and Allen–Feldman sums in our DFT code (102 atoms): 455 s on 16 vCPUs (AMD EPYC)."]}